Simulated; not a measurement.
{"material": "amorphous SiO₂/largely crystalline HfO₂ with an oxide layer of 75% Pb and 25% Ta", "family": "dipole layers between amorphous silica and largely crystalline hafnia", "design": {"dopant": "Pb", "codopant": "Ta", "share": 25}, "added_cations_1e14_per_cm2": {"Pb": 5.44, "Ta": 1.81}, "method": "Learned potentials made this structure. NEP89 quenched the two films, and PET-MAD relaxed them, and then, with every mass set to 25 u, melted the middle of the stack at 5000 K, held it at 3200 K for 4.5 ps, cooled it to 1400 K in 9 ps and then to 100 K, and relaxed it. r²SCAN at 500 eV (PAW, Γ point, dipole correction) then relaxed it for up to 12 steps, towards 0.12 eV/Å. Atoms tagged 0 stayed where the potentials put them, and those tagged 2 moved as one body. The undoped stacks' and crystalline oxides' values were calculated beforehand in the DFT code, with the same PAW files. A threshold shift is the vacuum step of a blank, which is the same stack with a layer of HfO₂, less this stack's.", "check_against_measurements": "This method missed its check: for six elements, differences between mean shifts were 0.32 V off, where 0.25 was allowed and predicting no change gives 0.44. That supports a large change's direction, and not its size. The other quantities are unchecked. No measured shift was compared for Pb.", "limits": "There is no silicon channel, gate metal or fixed charge, and the layer was put at the interface by hand. The potentials have no explicit long-range electrostatics. PET-MAD's energies favour large dipoles more than r²SCAN's do, so it probably exaggerates differences between layers. The slab's free faces can set its gap. The melt's height is fixed by an assumed volume for each oxide, which the added thickness mostly repeats.", "note": "This is one small glass. Its step scatters from glass to glass by 0.6 to 1.2 V, depending on the layer, so only the mean of many is a prediction. A state's shares are as the DFT code divides it among the atoms, and another division would give other shares.", "zero_of_the_shifts": "The blank only adds HfO₂ to HfO₂, which should shift nothing, yet its vacuum step lies 0.26 ± 0.05 V from that of the stack with no layer, for an unknown cause. So the zero of these shifts is unsure by about that much, and those from the blank were mostly more negative than the measured ones.", "threshold_shift_of_all_cells_V": {"mean": -0.718, "standard_error": 0.073, "cells": 128, "mean_from_the_stack_with_no_layer": -0.453}, "r2SCAN": {"vacuum_step_hafnia_less_silica_eV": -0.097, "slab_gap_eV": 3.443, "highest_filled_state_shares": {"Si": 0.02, "O": 0.75, "Hf": 0.02, "Pb": 0.21, "Ta": 0.01}, "lowest_empty_state_shares": {"Si": 0.01, "O": 0.42, "Hf": 0.04, "Pb": 0.46, "Ta": 0.06}, "threshold_shift_V": -1.815, "largest_force_left_eV_per_angstrom": 0.112, "dopants": {"Pb": {"effective_coordination_number": 3.89, "oxygen_bond_angstrom": 2.417, "share_of_its_oxygens_on_Si": 0.41, "share_of_its_oxygens_on_Hf": 0.59}, "Ta": {"effective_coordination_number": 5.04, "oxygen_bond_angstrom": 1.953, "share_of_its_oxygens_on_Si": 0.09, "share_of_its_oxygens_on_Hf": 0.82}}, "Si_O_Si_bridges": 44, "oxygens_on_one_Si": 8, "O_O_bonds": 0}, "structure_from_the_learned_potentials": {"cell_angstrom": [10.5, 10.5, 30.0], "elements": "Si Si O O O O Si Si O Si Si Si O O Si O O O O O Si Si Si O Si Si O O Si Si O Si O O O O O Si Si O O O O O O O O O O O Si O Si O O O Si O O O Si O O O O O O O O Si Si O O O O O O O O Hf Hf O Hf Hf O O Hf O O Hf Hf O O O Hf O O O O O O O Hf O O Hf Hf Hf Hf O O Hf Hf O O O Hf Hf O O O O O O Hf O O Hf Hf O O O O Hf O O Hf O O O Hf O Hf O O O Pb Pb O O O Pb Ta O O Ta O O Pb Pb Pb O O", "tags": "0101000101110111110101010110000011101111000110111011010110100001100110101222221122222221122112121212111111122221122122211121221212122111112211111111111111111111111", "positions_angstrom": [[0.085, 1.847, 6.432], [1.026, 8.168, 9.504], [5.733, 1.923, 9.095], [7.584, 3.674, 12.023], [9.48, 2.924, 5.801], [9.494, 8.159, 6.372], [8.336, 3.964, 6.428], [0.88, 8.948, 12.487], [6.788, 7.422, 6.142], [4.921, 5.469, 13.907], [6.875, 1.022, 9.737], [3.677, 4.079, 11.58], [6.843, 3.628, 5.853], [2.115, 9.457, 13.376], [6.248, 8.728, 10.2], [5.088, 7.085, 14.455], [5.673, 9.171, 11.667], [7.43, 10.096, 13.434], [8.656, 5.58, 6.324], [8.478, 3.149, 14.431], [0.212, 9.227, 6.723], [8.834, 4.444, 11.342], [4.4, 2.756, 8.7], [6.703, 1.033, 11.357], [8.275, 7.118, 6.804], [8.641, 7.051, 9.891], [1.437, 8.893, 10.909], [4.267, 8.167, 5.361], [3.259, 9.254, 6.111], [3.869, 7.798, 8.479], [1.657, 8.867, 6.0], [5.261, 3.991, 6.114], [6.068, 2.308, 13.828], [7.661, 8.101, 10.634], [10.252, 7.234, 9.922], [4.216, 2.88, 5.489], [2.227, 4.665, 11.825], [4.515, 1.838, 13.713], [6.208, 10.492, 12.476], [3.885, 3.506, 10.051], [1.594, 2.156, 5.883], [10.28, 0.24, 6.236], [2.362, 7.375, 8.907], [4.952, 7.89, 9.693], [9.98, 9.777, 12.551], [8.092, 7.309, 8.424], [8.361, 1.464, 9.332], [4.772, 5.188, 12.232], [6.548, 9.994, 9.253], [3.715, 9.208, 7.682], [7.174, 3.482, 13.6], [9.67, 5.207, 12.533], [5.203, 6.975, 6.04], [4.372, 9.327, 16.819], [8.313, 3.641, 8.008], [8.499, 7.656, 12.995], [8.774, 9.196, 13.508], [0.012, 2.103, 8.034], [8.232, 5.599, 10.395], [4.516, 6.73, 7.48], [3.172, 1.799, 6.16], [5.078, 5.465, 5.414], [3.427, 1.845, 7.771], [6.397, 4.809, 14.212], [9.693, 3.49, 10.312], [3.462, 0.288, 5.604], [4.916, 3.97, 7.727], [3.643, 1.802, 15.041], [3.811, 2.698, 12.526], [9.313, 2.744, 8.902], [9.696, 6.611, 13.384], [0.502, 9.185, 8.342], [7.925, 4.253, 18.992], [4.325, 4.28, 22.826], [1.848, 2.525, 24.584], [4.657, 6.03, 24.638], [9.907, 2.522, 24.639], [1.848, 6.027, 24.585], [2.848, 0.444, 18.81], [9.401, 5.913, 19.362], [3.214, 9.526, 23.111], [7.097, 9.528, 24.583], [5.802, 7.776, 24.213], [0.551, 4.272, 24.214], [4.325, 0.778, 22.827], [1.797, 7.777, 22.625], [0.55, 7.773, 24.212], [4.907, 4.184, 19.022], [10.154, 2.695, 17.335], [0.553, 0.773, 24.214], [8.465, 9.526, 23.111], [10.018, 6.474, 17.538], [5.685, 6.089, 20.526], [9.577, 0.774, 22.826], [4.086, 2.352, 19.232], [7.047, 7.773, 22.626], [1.065, 4.647, 16.035], [1.848, 9.525, 24.584], [0.02, 1.157, 19.71], [7.099, 6.028, 24.585], [5.4, 0.831, 18.717], [3.083, 9.51, 20.962], [6.604, 4.282, 20.537], [3.566, 4.92, 14.55], [8.055, 0.818, 18.832], [9.482, 9.752, 19.343], [1.818, 7.692, 20.574], [3.214, 6.029, 23.111], [5.8, 0.776, 24.213], [4.656, 9.526, 24.638], [7.095, 2.525, 24.583], [4.267, 9.45, 19.013], [8.867, 7.95, 16.585], [9.908, 6.024, 24.636], [1.797, 4.276, 22.628], [8.175, 9.611, 20.973], [8.464, 2.523, 23.112], [8.464, 6.024, 23.111], [4.654, 2.529, 24.639], [10.026, 9.286, 17.549], [2.912, 2.278, 20.822], [9.281, 9.14, 15.011], [9.575, 4.272, 22.827], [8.185, 2.478, 20.958], [3.214, 2.528, 23.111], [7.047, 0.775, 22.627], [0.08, 4.147, 19.364], [5.799, 4.277, 24.214], [9.244, 2.614, 19.159], [7.045, 4.277, 22.628], [8.101, 6.001, 20.98], [1.797, 0.778, 22.626], [9.576, 7.775, 22.824], [6.871, 7.773, 20.453], [0.565, 9.355, 20.455], [3.134, 6.2, 20.916], [6.773, 0.779, 20.521], [7.044, 9.092, 16.68], [4.326, 7.778, 22.824], [9.907, 9.523, 24.638], [1.753, 0.586, 20.537], [0.231, 6.641, 20.48], [4.125, 6.087, 19.1], [5.542, 7.75, 18.653], [8.354, 7.85, 19.048], [0.583, 7.389, 12.96], [8.678, 4.545, 16.129], [6.8, 0.73, 16.775], [7.15, 6.661, 16.513], [2.892, 7.926, 18.844], [2.672, 2.715, 17.73], [3.708, 8.023, 12.586], [5.558, 7.644, 16.471], [9.582, 6.398, 14.975], [4.814, 0.289, 13.24], [1.227, 3.87, 17.717], [4.293, 6.374, 16.991], [2.245, 5.386, 18.351], [1.856, 6.777, 16.534], [2.515, 0.27, 16.214], [1.745, 3.741, 13.85], [5.699, 9.505, 20.511], [5.632, 2.451, 20.71]]}, "structure_after_r2SCAN": {"cell_angstrom": [10.5, 10.5, 30.0], "elements": "Si Si O O O O Si Si O Si Si Si O O Si O O O O O Si Si Si O Si Si O O Si Si O Si O O O O O Si Si O O O O O O O O O O O Si O Si O O O Si O O O Si O O O O O O O O Si Si O O O O O O O O Hf Hf O Hf Hf O O Hf O O Hf Hf O O O Hf O O O O O O O Hf O O Hf Hf Hf Hf O O Hf Hf O O O Hf Hf O O O O O O Hf O O Hf Hf O O O O Hf O O Hf O O O Hf O Hf O O O Pb Pb O O O Pb Ta O O Ta O O Pb Pb Pb O O", "tags": "0101000101110111110101010110000011101111000110111011010110100001100110101222221122222221122112121212111111122221122122211121221212122111112211111111111111111111111", "positions_angstrom": [[0.085, 1.847, 6.432], [1.039, 8.173, 9.503], [5.733, 1.923, 9.095], [7.664, 3.573, 11.951], [9.48, 2.924, 5.801], [9.494, 8.159, 6.372], [8.336, 3.964, 6.428], [1.037, 8.856, 12.481], [6.788, 7.422, 6.142], [5.028, 5.218, 13.916], [6.868, 1.009, 9.746], [3.73, 3.899, 11.631], [6.843, 3.628, 5.853], [2.291, 9.31, 13.37], [6.276, 8.703, 10.178], [5.184, 6.821, 14.471], [5.71, 9.09, 11.657], [7.575, 9.925, 13.376], [8.656, 5.58, 6.324], [8.664, 2.957, 14.275], [0.212, 9.227, 6.723], [8.898, 4.399, 11.312], [4.4, 2.756, 8.7], [6.725, 0.944, 11.368], [8.275, 7.118, 6.804], [8.663, 7.033, 9.89], [1.497, 8.895, 10.882], [4.267, 8.167, 5.361], [3.259, 9.254, 6.111], [3.869, 7.798, 8.479], [1.657, 8.867, 6.0], [5.261, 3.991, 6.114], [6.219, 2.146, 13.83], [7.696, 8.091, 10.633], [10.274, 7.225, 9.906], [4.216, 2.88, 5.489], [2.266, 4.389, 11.963], [4.664, 1.676, 13.733], [6.32, 10.363, 12.49], [3.871, 3.462, 10.052], [1.594, 2.156, 5.883], [10.28, 0.24, 6.236], [2.362, 7.375, 8.907], [4.97, 7.881, 9.671], [10.143, 9.677, 12.629], [8.092, 7.309, 8.424], [8.351, 1.478, 9.349], [4.816, 5.033, 12.238], [6.56, 9.98, 9.238], [3.715, 9.208, 7.682], [7.315, 3.318, 13.536], [9.794, 5.092, 12.477], [5.203, 6.975, 6.04], [4.628, 8.93, 16.802], [8.313, 3.641, 8.008], [8.691, 7.509, 12.96], [8.923, 9.04, 13.521], [0.012, 2.103, 8.034], [8.273, 5.58, 10.404], [4.516, 6.73, 7.48], [3.172, 1.799, 6.16], [5.078, 5.465, 5.414], [3.427, 1.845, 7.771], [6.536, 4.628, 14.151], [9.769, 3.492, 10.263], [3.462, 0.288, 5.604], [4.916, 3.97, 7.727], [3.717, 1.632, 15.012], [4.009, 2.474, 12.47], [9.313, 2.744, 8.902], [9.902, 6.473, 13.331], [0.502, 9.185, 8.342], [8.179, 3.795, 18.932], [4.566, 3.806, 22.785], [2.09, 2.051, 24.543], [4.898, 5.556, 24.597], [10.148, 2.049, 24.598], [2.09, 5.554, 24.544], [3.088, -0.002, 18.785], [9.641, 5.469, 19.309], [3.456, 9.053, 23.07], [7.338, 9.055, 24.542], [6.044, 7.302, 24.172], [0.792, 3.798, 24.172], [4.566, 0.304, 22.786], [2.038, 7.304, 22.584], [0.791, 7.3, 24.171], [5.166, 3.727, 19.011], [10.423, 2.211, 17.293], [0.794, 0.299, 24.173], [8.706, 9.052, 23.07], [10.254, 6.048, 17.486], [5.943, 5.639, 20.489], [9.818, 0.3, 22.785], [4.34, 1.901, 19.231], [7.289, 7.3, 22.584], [1.238, 4.213, 16.006], [2.09, 9.051, 24.543], [0.254, 0.709, 19.713], [7.34, 5.555, 24.544], [5.646, 0.378, 18.706], [3.331, 9.042, 20.918], [6.86, 3.824, 20.498], [3.721, 4.577, 14.56], [8.304, 0.365, 18.768], [9.736, 9.308, 19.301], [2.06, 7.218, 20.537], [3.455, 5.555, 23.07], [6.041, 0.302, 24.172], [4.898, 9.052, 24.597], [7.336, 2.051, 24.542], [4.502, 9.002, 19.015], [9.11, 7.579, 16.533], [10.149, 5.55, 24.595], [2.038, 3.802, 22.587], [8.429, 9.153, 20.927], [8.705, 2.049, 23.071], [8.706, 5.55, 23.07], [4.896, 2.056, 24.598], [10.32, 8.842, 17.517], [3.156, 1.809, 20.796], [9.359, 8.94, 15.04], [9.816, 3.798, 22.786], [8.432, 2.016, 20.904], [3.456, 2.055, 23.07], [7.288, 0.302, 22.586], [0.332, 3.685, 19.307], [6.041, 3.804, 24.173], [9.49, 2.151, 19.101], [7.286, 3.804, 22.587], [8.352, 5.533, 20.931], [2.038, 0.305, 22.585], [9.817, 7.301, 22.783], [7.126, 7.325, 20.42], [0.823, 8.885, 20.382], [3.379, 5.73, 20.871], [7.027, 0.326, 20.488], [7.287, 8.674, 16.75], [4.567, 7.304, 22.783], [10.148, 9.05, 24.597], [1.989, 0.119, 20.509], [0.485, 6.152, 20.426], [4.383, 5.626, 19.078], [5.792, 7.316, 18.636], [8.612, 7.402, 19.016], [0.764, 7.269, 12.868], [8.99, 4.209, 16.062], [6.996, 0.292, 16.731], [7.399, 6.265, 16.416], [3.144, 7.459, 18.808], [2.929, 2.272, 17.713], [3.848, 7.813, 12.629], [5.796, 7.242, 16.488], [9.852, 6.212, 14.919], [4.98, 0.11, 13.354], [1.473, 3.41, 17.686], [4.587, 5.913, 16.978], [2.494, 4.935, 18.293], [2.117, 6.336, 16.505], [2.758, -0.076, 16.215], [1.867, 3.286, 13.903], [5.948, 9.053, 20.494], [5.879, 1.992, 20.695]]}, "run_times": ["melt and quench of 2 cells with the learned potential PET-MAD, 64 runs (163 atoms): 2,686 to 6,185 s each on 4 vCPUs (AMD EPYC).", "r²SCAN relaxation, 128 runs (163 atoms): 104 to 767 s each on 16 vCPUs (AMD EPYC, Intel Xeon).", "HSE06 single point, 4 runs (163 atoms): 394 to 766 s each on 16 vCPUs (AMD EPYC, Intel Xeon)."]}